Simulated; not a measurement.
{"formula": "Rh2TiSn", "space_group": "I4/mmm", "property": "relaxed structure and ground state", "method": {"name": "vdW-DF2", "program": "VASP 6.6.1", "in_general": "The crystal is relaxed with density functional theory in VASP, a plane-wave PAW code, using vdW-DF2, a nonlocal van der Waals functional, with spin. DFT starts from a learned potential's guess (PET-MAD or PET-OMat) where that lies near the starting structure, and from the starting structure too where the guess goes far. A few collinear magnetic orders are tried wherever a moment survives, and the relaxation keeps the starting symmetry unless such an order lowers it. All this is at 0 K, for perfectly ordered crystals, without zero-point energy, spin–orbit coupling or a Hubbard U. VASP gives the energies, forces and stresses, and our own optimiser moves the atoms and the cell, with the stress corrected for the finite cutoff."}, "values": {"volume_Å3_per_atom": 17.08, "density_g_per_cm3": 9.05, "formation_energy_eV_per_atom": -0.558, "band_gap_eV": 0.0, "magnetic_order": "none"}, "structure": {"cell": {"a": 4.256, "c": 7.546}, "sites": [["Rh", "4d", 0, 0.5, 0.25], ["Ti", "2a", 0, 0, 0], ["Sn", "2b", 0, 0, 0.5]], "relaxed_in": "vdW-DF2", "starting_structure": "a calculated one from the Open Quantum Materials Database", "before_relaxation": {"space_group": "I4/mmm", "cell": {"a": 4.146, "c": 7.364}, "sites": [["Rh", "4d", 0, 0.5, 0.25], ["Ti", "2a", 0, 0, 0], ["Sn", "2b", 0, 0, 0.5]]}}, "notes_on_the_results": {"notes": ["Relaxed Rh₂TiSn: space group I4/mmm, 4 atoms in the primitive cell, 17.08 Å³ per atom, 9.05 g/cm³", "Neighbours: Rh has 4 Ti at 2.84 Å, 4 Sn at 2.84 Å and 4 Rh at 3.01 Å [cuboctahedron]. Ti has 8 Rh at 2.84 Å and 4 Sn at 3.01 Å [cuboctahedron]. Sn has 8 Rh at 2.84 Å and 4 Ti at 3.01 Å [cuboctahedron].", "Formation energy: −0.558 eV per atom, from fcc Rh (space group Fm-3m), hcp Ti (space group P6_3/mmc) and grey Sn (space group Fd-3m).", "Magnetism: no moments. No lower state came from starting with parallel spins.", "Band gap (vdW-DF2): none, so it is a metal. The density of states at the Fermi level, averaged over about 0.1 eV, is 0.58 per eV per atom."]}, "run_times": {"this_calculation": ["The learned potential PET-MAD, first guess at the structure, which DFT may not use (4 atoms): 10 s on 4 vCPUs (Intel Xeon).", "VASP, vdW-DF2 single point, 3 runs (4 atoms, light settings): from 28 s (432 k-points) to 93 s (75 k-points, spin-polarised) on 16 vCPUs (AMD EPYC), summing to 2.8 min.", "The learned potential PET-OMat, finite-difference Hessian to precondition DFT's relaxation, 2 runs (4 atoms): 6 to 8 s each on 4 vCPUs (Intel Xeon).", "VASP, vdW-DF2 relaxation, 2 runs (4 atoms, 4 steps): 2.1 min (7×7×7 k-mesh) and 4.6 min (1,600 k-points) on 16 vCPUs (AMD EPYC).", "VASP, vdW-DF2 single point with band energies (4 atoms, 9×9×9 k-mesh, bands at 153 k-points): 58 s on 16 vCPUs (AMD EPYC).", "Together these used 2.8 vCPU-hours."]}}